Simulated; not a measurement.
{"formula": "HfV2O7", "space_group": "Pa-3", "property": "point defect", "of": {"defect": "Al on Hf's site"}, "method": {"name": "r²SCAN supercell at one k-point, searched from several starting structures in PBEsol, relaxed in VASP, given its energies by single points in our DFT code, corrected for its size, and set against HSE06's band edges", "program": "VASP 6.6.1 for the supercells' structures, with our DFT code for their energies, our DFT code for the band edges and the permittivity, and pydefect 0.10.1 for the correction", "known_error": "Twenty-four acceptors' levels were 0.26 eV from measured ones on average, and mostly too deep, and localised holes were up to 0.8 eV too deep; formation energies were 0.5 eV off for Schottky and Frenkel pairs, nearly all in halides, and a like calculation of neutral oxygen vacancies was 0.8 eV off. All those tests but the oxygen vacancies' had VASP's energies for the supercells, and not our DFT code's. The cells weren't relaxed again in our DFT code, which would usually change the energies only slightly. A capture's relaxation and emission peak are more sensitive to that."}, "notes": ["Each charge's spin was chosen at a k-point that splits degenerate levels, and in PBEsol unless another came close there, so a higher one may be the true one. Only the nearest neighbours are listed, so longer bonds may be left out. In such a compound of V, HSE06's gap may be too wide as well as too narrow, and the levels' depths err with it. The edges' error also passes into the formation energies of charged states, and of those with a shallow or localised carrier.", "The remaining notes are on the crystal's structure and ground state.", "In our tests on thirteen oxides of pentavalent V, the gap in r²SCAN was from 13% narrower than the measured one to 30% wider, and more often wider."], "caution": "Some of these results are doubtful; see the notes after them.", "values": {"host_band_gap_eV": 4.14, "stable_charges": [0, -1], "further_charges_may_be_stable": true, "transition_levels": [{"charges": "0/-1", "above_valence_band_eV": 1.14, "below_conduction_band_eV": 3.01, "kind": "hole localised at the defect"}], "formation_energy_with_fermi_level_at_valence_band_top_eV": {"0": 2.29, "-1": 3.43}, "formation_energy_with_fermi_level_in_mid_gap_eV": 1.36, "growth_for_these_energies": {"favours_the_defect": "most", "chemical_potentials_from_elements_at_0_K_eV": {"Al": -6.83, "Hf": -9.62}, "in_equilibrium_with": ["O₂ gas at 1000 K and 1 bar", "solid V₂O₅ from our own calculations", "solid AlVO₄ from the Materials Project"]}, "unpaired_electrons": {"0": 1, "-1": 0}, "capture_of_a_carrier": {"charge_before": 0, "captures": "electron", "zero_phonon_line_eV": 3.01, "relaxation_energy_eV": 0.81, "mean_phonon_energy_meV": 85, "huang_rhys_factor": 9.5, "classical_barrier_to_nonradiative_capture_eV": 1.5, "emission_peak_if_radiative_eV": 2.2, "emission_width_at_300_K_eV": 0.64}}, "structure": {"cell": {"a": 8.874}, "sites": [["Hf", "4a", 0, 0, 0], ["V", "8c", 0.3854, 0.3854, 0.3854], ["O", "4b", 0.5, 0.5, 0.5], ["O", "24d", 0.0634, 0.7039, 0.4078]], "relaxed_in": "r²SCAN", "starting_structure": "a calculated one from the Materials Project"}, "ground_state": {"method": "r²SCAN", "program": "our DFT code", "energy_above_hull_meV_per_atom": 0, "magnetic_order": "none"}, "notes_on_the_results": {"notes": ["Charges from +3 to −1 were calculated, in a supercell of 80 atoms whose images lie 12.6 Å apart. There, at one mean-value k-point, away from Γ, VASP relaxed 17 defect structures with PBEsol, and then, with r²SCAN, the best at each charge that the defect held. A relaxation stops, often at its first step in the second functional, once it is predicted to gain under 4 meV more in the first or 8 meV in the second, and that gain is counted. One that runs out of steps may have up to 50 meV left. The size correction (after Kumagai and Oba) uses a static permittivity of 14.4.", "Aligned by the mean electrostatic potential, HSE06's valence-band top lies 0.68 eV below r²SCAN's, and its conduction-band bottom 0.47 eV above r²SCAN's, whose gap is 3.00 eV with the supercell's settings. These values leave out spin–orbit coupling, which hardly changes the ground state's gap. Unless it is said below, a deep level stays put while those edges move, so its depth changes by that edge's shift.", "The formation energies and levels are from single points in our DFT code with r²SCAN, at the same k-point, on the structures that VASP relaxed: the perfect cell's and the defect's at charges of +3, +2, +1, 0 and −1, and also as the trapped hole distorts it. The elements' energies are our DFT code's too, as the chemical potentials are. The structures, the spins, the orbitals that decide which states count and the relaxation that follows a capture are VASP's. So are r²SCAN's own gap and band edges above, and the energy by which the perfect crystal traps a carrier, which therefore compares only roughly with the energies here.", "At the level (0/−1) the hole is localised on a single O (one with 1 Al and 1 V neighbours). Its energy is taken from the orbital that it empties, in the distorted cell with that orbital filled, since r²SCAN would spread it out, and moves with the valence-band top from r²SCAN to HSE06.", "At a charge of −1, it has 6 O at 1.92 Å, where Hf had 6 O at 2.06 Å. At a charge of +1, with two unpaired electrons and 44% of the atoms' spin on six O, it has 6 O at 1.90 Å, where Hf had 6 O at 2.06 Å. At a charge of +2, with one unpaired electron and 34% of the atoms' spin on three O, it has 6 O at 1.80 to 2.06 Å, where Hf had 6 O at 2.06 Å, and lies 0.3 Å off the site, and 2 O atoms have moved 0.7 to 0.8 Å off their sites, and two O have formed a bond of 1.47 Å. At a charge of 0 the defect has the localised hole. 57% of its orbital is on one O, with 25% in all on two more O nearby. The first O's bond to V, of 1.68 Å, lengthens by 0.08 Å, and its bond to Al, of 1.93 Å, lengthens by 0.07 Å.", "At a charge of 0 the defect can capture an electron from the conduction-band bottom, which frees 3.01 eV. The atoms then move, by 1.9 amu^½ Å in mass-weighted distance, and give 0.81 eV to phonons, so the emission peaks at 2.20 eV. Of that relaxation, 0.29 eV is the correction for the cell's size, mostly for the ions' polarisation beyond it. The motion and its forces are only those within the cell. By the forces that set off that motion, the phonons' mean energy is 85 meV, and so the Huang–Rhys factor is 9.5. That makes the band 0.62 eV wide at half its height in the cold, and 0.64 eV at 300 K. The two states' parabolas cross 1.5 eV up, which is the classical barrier to capture without light. Any error in HSE06's gap passes into these energies. Stiff modes rule the phonons' mean energy, so the Huang–Rhys factor is a lower bound. The electron is taken from its band's edge, though by this method it first traps itself in this crystal, by 0.27 eV, which would lower the zero-phonon line by as much. In our tests in GaN, this method's emission peaks were 0.15 to 0.9 eV too low.", "The spin isn't settled, since with no unpaired electrons the charge of +1 lies only about 0.02 eV higher than with two.", "At a charge of +1, but for the move of the valence-band top to HSE06's, holes are bound hardly more deeply than in the perfect crystal, if at all, and may lie on the host. So that charge isn't counted. By this method a hole also traps itself in the perfect crystal, by 0.54 eV, so no more than the rest of its depth binds it to the defect. Whether a charge more positive than 0 is stable isn't known, since that turns on an energy that this method can't give.", "These numbers aren't settled, and are only for information. With the Fermi level at the valence-band top, the formation energy came out at 1.82 eV at a charge of +3, 0.84 eV at +2 and 1.52 eV at +1. Counted from the valence-band top, the runs put the level (+2/+1) at 0.69 eV and the level (+1/0) at 0.77 eV.", "O₂ is taken as no richer than at 1000 K and 1 bar, and all else is at 0 K. With the Fermi level less than 0.71 eV below the conduction-band bottom its energy is below zero, so it would form until it had pushed the Fermi level back."]}, "run_times": {"this_property": ["Our DFT code, HSE06 single point with band energies (40 atoms, 3×3×3 k-mesh, bands at 1 k-point): 2.8 min on 32 vCPUs (AMD EPYC).", "Our DFT code, r²SCAN single point with band energies, 2 runs (40 atoms, 32 k-points): 17 s (bands at 4 k-points) and 39 s (bands at 12 k-points) on 4 vCPUs.", "Our DFT code, r²SCAN DFPT Γ-point phonons, permittivity and Born charges with their ground state (40 atoms, 3×3×3 k-mesh, further k-points of its own for the field's response): 12 min on 4 vCPUs (Intel Xeon Platinum 8259CL).", "pydefect, finite-size charge corrections, 27 runs: 2 to 3 s each on 4 vCPUs (AMD EPYC), summing to 57 s.", "Our DFT code, r²SCAN single point, 7 runs (80 atoms, 1 k-point): from 39 s (charged cell) to 2.5 min (spin-polarised) on 4 vCPUs (Intel Xeon), summing to 11 min.", "Its runs, timed or not, include those on the perfect crystal, and any on an element, but not those behind its hull of competing phases."]}}